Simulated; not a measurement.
{"film": "amorphous TeO₂", "guest": "Cr", "method": "Plane-wave PAW DFT in our DFT code, at Γ, in fixed periodic cells with one added atom of the guest. Many starts were proposed by a learned potential, and r²SCAN found every structure here, with a cutoff of 330 eV, coarse grids and a held total spin. Energies are single points at those structures, with a free spin and the program's search for lower electronic states, in r²SCAN, r²SCAN+rVV10 and PBEsol at 570 eV, and in HSE06 and DD-PBE0 at 510 eV. (The cutoffs are smooth, and the program's warnings quote their upper ends, 10% higher.) Another method may prefer another site, spin or path than r²SCAN's. DD-PBE0 is PBE0 with 1/ε∞ of exact exchange, here 0.22. A full shell with a wide gap was tested for a magnetic state only in r²SCAN. There is no spin–orbit coupling, and no thermal or zero-point term. A cell's highest filled and lowest empty Kohn–Sham levels are given where they lie at the guest, shifted for its images, which can put them outside the gap.", "cells": "The film is modelled by 6 periodic cells, with no surface, which were chosen from 8 for a low energy and a wide gap. First the learned potential PET-MAD-S 1.6 quenched them from the melt at a median rate of about 50 K/ps, with springs to keep hot anions from pairing. r²SCAN, in an earlier build of our DFT code, then aged each by keeping whichever of over 100 local disturbances lowered it, and r²SCAN+rVV10 relaxed it to zero stress. This record uses 2 of them.", "check_against_measurements": "We found no measured energy of solution or charge level to check these against. Ten ions' bonds in silica, two silicate glasses and As₂Se₃ were a mean of 3.7% from those in X-ray absorption, and mostly too long, which missed our mark of 3%. The measured ions have compensating charges nearby, which these lack, and six are in a glass of another composition.", "known_errors": "Cells scatter by a median 0.14 eV, and in 10 trials another seed's first search moved the stablest energy by a mean of 0.15 eV (each about 6% of a typical one), and at worst by 0.65 eV. In cells four times as large, 9 energies at charge +1 moved by a mean of 0.02 eV (about 1%), 16 at +2 by 0.10 eV (2%), and 10 at higher charges by 0.25 eV (5%), and at worst by 0.53 eV. About a tenth of charged sites have a potential that is centred away from the guest, and can be further off. VASP's r²SCAN, at the same structures, differed from 21 energies of solution by a mean of 0.04 eV (1.5%). A search twice as hard found a site over 0.1 eV lower for 16 of 81 charges, and ended that much higher for 3. Real films have rarer and deeper sites, and other defects, than a few small cells do, and their density may differ.", "film_alone": {"atoms_in_a_cell": {"O": 68, "Te": 34}, "density_g_per_cm3": 5.61, "r²SCAN_permittivity_at_Γ_as_a_median_of_three_cells": {"static": 24.56, "optical": 4.49}, "gap_at_Γ_eV": {"r²SCAN": 3.12, "r²SCAN+rVV10": 3.09, "PBEsol": 2.74, "HSE06": 3.91, "DD-PBE0": 4.42}}, "definitions": "An energy of solution is that of moving one atom from its own crystal (antiferromagnetic bcc Cr, relaxed in each semilocal method on a dense mesh), or from the vacuum, to the lowest site found in a cell. Any electrons go to or from the middle of that method's gap. A real contact sets another Fermi level, and each eV higher adds the charge × 1 eV, so a negative energy needn't mean that the metal dissolves. A charge is the whole cell's, and needn't be the guest's oxidation state. Its images are corrected by Kumagai and Oba's scheme. Charges from 0 to +4 were tried. A learned potential relaxed over 100 starts in a cell, in its voids and its bonds, and at each charge r²SCAN relaxed the lowest few and some others. In cell 1 r²SCAN also started from low sites found there for Ru, Al and Fe. In cell 2 r²SCAN also started from low sites found there for Sc, Au and Ga. The guest replaces no atom, so a slow reaction with the film could end lower. A charge has values only if r²SCAN leaves no loose electron, hole or spin in the film in at least half of the cells, though the film's own bonds may take up or give a pair of electrons. A level under 0 or over the gap lies in a band. Two of the film's atoms count as bonded up to 0.33 Å over their covalent radii's sum, unless both are Si, Ge, B or P and they share two or more N, O or C neighbours. A bond is listed as broken or made only if their distance also changes by over 0.5 Å, and a metal's contacts with metals, Si or Ge aren't listed.", "stablest_charge_at_mid-gap": {"r²SCAN": "+3", "r²SCAN+rVV10": "+3", "PBEsol": "+3", "HSE06": "+3", "DD-PBE0": "+3"}, "references'_moments_μB": {"the_free_atom": 6.0, "an_atom_of_its_crystal": {"r²SCAN": 2.4, "r²SCAN+rVV10": 2.4, "PBEsol": 0.0}}, "mean_charge_levels_over_the_valence_edge_eV": {"r²SCAN": {"+4/+3": 0.8, "+3/+1": 1.82}, "r²SCAN+rVV10": {"+4/+3": 0.81, "+3/+1": 1.8}, "PBEsol": {"+4/+3": 1.23, "+3/+1": 1.55}, "HSE06": {"+4/+3": 0.9, "+3/+1": 2.38}, "DD-PBE0": {"+4/+3": 1.23, "+3/+1": 2.61}}, "methods_agree_on": {"the_stablest_charge": true, "the_sign_from_its_crystal": true, "the_sign_from_the_free_atom": true}, "by_charge": {"+1": {"mean_from_its_crystal_eV": {"r²SCAN": -2.32, "r²SCAN+rVV10": -2.46, "PBEsol": -1.48}, "mean_from_the_free_atom_eV": {"r²SCAN": -5.81, "r²SCAN+rVV10": -6.21, "PBEsol": -6.23, "HSE06": -5.22, "DD-PBE0": -5.24}, "r²SCAN_lowest_sites": {"cell 1": {"from_its_crystal_eV": -2.4, "charge_correction_in_that_eV": 0.06, "film's_bonds_changed": {"broken": {"Te–O": 26}, "made": {"Te–O": 24}}, "guest's_Bader_charge_e": 1.83, "cell's_moment_μB": 3.0, "guest's_Hirshfeld_moment_μB": 2.65, "highest_filled_level": {"over_the_film's_valence_edge_eV": 0.99, "share_on_the_guest": 0.6}}, "cell 2": {"charge_correction_in_that_eV": 0.09, "film's_bonds_changed": {"broken": {"Te–O": 6}, "made": {"Te–O": 3}}, "guest's_Bader_charge_e": 1.9, "cell's_moment_μB": 3.0, "guest's_Hirshfeld_moment_μB": 2.68}}}, "+4": {"mean_from_its_crystal_eV": {"r²SCAN+rVV10": -2.23, "PBEsol": -1.7}, "mean_from_the_free_atom_eV": {"r²SCAN": -5.58, "r²SCAN+rVV10": -5.98, "PBEsol": -6.44, "HSE06": -5.02, "DD-PBE0": -5.07}, "r²SCAN_lowest_sites": {"cell 1": {"from_its_crystal_eV": -2.74, "charge_correction_in_that_eV": 0.6, "film's_bonds_changed": {"broken": {"Te–O": 26}, "made": {"Te–O": 27}}, "neighbours_Å": "O 1.75, O 1.77, O 1.78, O 1.94, O 2.00", "guest's_Bader_charge_e": 2.02, "cell's_moment_μB": 2.0, "guest's_Hirshfeld_moment_μB": 1.84, "highest_filled_level": {"over_the_film's_valence_edge_eV": -0.02, "share_on_the_guest": 0.51}, "lowest_empty_level": {"over_the_film's_valence_edge_eV": 2.23, "share_on_the_guest": 0.57}}, "cell 2": {"charge_correction_in_that_eV": 0.98, "film's_bonds_changed": {"broken": {"Te–O": 4}, "made": {"Te–O": 1}}, "guest's_Bader_charge_e": 2.07, "cell's_moment_μB": 2.0, "guest's_Hirshfeld_moment_μB": 1.84, "lowest_empty_level": {"over_the_film's_valence_edge_eV": 1.28, "share_on_the_guest": 0.6}}}}}, "charges_with_no_value": {"0": "In r²SCAN an electron lies in the film, away from the guest, in most or all of the cells.", "+2": "In r²SCAN an electron lies in the film, away from the guest, in most or all of the cells."}, "run_times": ["the guest's starting places, by geometry alone, 2 runs: 6 to 7 s each on 4 vCPUs (AMD EPYC 9755).", "relaxations with a learned potential, and not DFT, 20 runs (103 atoms): 8 to 21 s each on one shared H100.", "relaxations at each charge, in r²SCAN at the searches' cutoff, in our DFT code, 2 runs (103 atoms): 270 to 322 s each on one H100.", "relaxations at each charge, in r²SCAN at the searches' cutoff, in our DFT code, 11 runs (103 atoms): 756 to 4,758 s each on 4 vCPUs (AMD EPYC 9755).", "relaxations of the film with the guest taken out, in r²SCAN at the searches' cutoff, in our DFT code, 8 runs (102 atoms): 350 to 2,363 s each on 4 vCPUs (AMD EPYC 9755).", "single points in r²SCAN, with the search for lower states, in our DFT code, 8 runs (102 atoms): 65 to 361 s each on 8 vCPUs (AMD EPYC 9755).", "single points in r²SCAN, then r²SCAN+rVV10, then PBEsol, with the search for lower states, in our DFT code, 12 runs (102 to 103 atoms): 82 to 546 s each on 8 vCPUs (AMD EPYC, AMD EPYC 9755).", "single points in HSE06, then DD-PBE0, with the search for lower states, in our DFT code, 2 runs (102 atoms): 13 to 18 s each on one H200.", "single points in HSE06, then DD-PBE0, with the search for lower states, in our DFT code, 9 runs (103 atoms): 27 to 50 s each on one H100.", "single points in HSE06, then DD-PBE0, with the search for lower states, in our DFT code (103 atoms): 2,324 s on 16 vCPUs (Intel Xeon Platinum 8259CL).", "the free atom in r²SCAN, in our DFT code (1 atoms): 26 s on 8 vCPUs (AMD EPYC).", "the free atom in r²SCAN+rVV10, in our DFT code (1 atoms): 35 s on 8 vCPUs (AMD EPYC).", "the free atom in PBEsol, in our DFT code (1 atoms): 19 s on 8 vCPUs (AMD EPYC).", "the free atom in HSE06, in our DFT code (1 atoms): 29 s on 8 vCPUs (AMD EPYC).", "the free atom in DD-PBE0, in our DFT code (1 atoms): 68 s on 8 vCPUs (AMD EPYC 9755).", "the guest's own crystal, relaxed in r²SCAN, in our DFT code (2 atoms): 11 s on 8 vCPUs (AMD EPYC).", "the guest's own crystal, relaxed in r²SCAN+rVV10, in our DFT code (2 atoms): 11 s on 8 vCPUs (AMD EPYC).", "the guest's own crystal, relaxed in PBEsol, in our DFT code (2 atoms): 16 s on 8 vCPUs (AMD EPYC)."]}